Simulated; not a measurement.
{"formula": "Ag3Au4Ge", "space_group": "I4/mmm", "property": "Mössbauer parameters", "of": {"nucleus": "197Au"}, "method": {"name": "r²SCAN", "program": "dft", "known_error": "Those of linear gold(I) were 11 to 38% too small, and those of square-planar gold(III) up to 1.9 mm/s off, most of all where the measured one is near zero."}, "notes": ["Spin–orbit coupling is left out, which can move the gradients at and beside Au. In our tests it moved some heavy elements' by next to nothing, and Bi's in Bi₂Se₃ by over half.", "Where the asymmetry is near 1, the signs and Vzz's axis say little."], "values": {"sites": {"Au": {"isomer_shift_mm_per_s": null, "quadrupole_splitting_mm_per_s": -0.75, "Vzz_1e21_V_per_m2": -6.21, "asymmetry": 0.96, "Vzz_axis": "at right angles to c"}}}, "structure": {"cell": {"a": 4.197, "c": 15.866}, "sites": [["Ag", "2a", 0, 0, 0], ["Ag", "4e", 0, 0, 0.2487], ["Au", "8g", 0, 0.5, 0.124], ["Ge", "2b", 0, 0, 0.5]], "relaxed_in": "r²SCAN", "starting_structure": "a calculated one from the Alexandria database"}, "ground_state": {"method": "r²SCAN", "program": "dft", "energy_above_hull_meV_per_atom": 84, "magnetic_order": "none"}, "notes_on_the_results": {"notes": ["The parameters are for atoms at rest. Velocities are for the γ ray of 77.3 keV. The splitting has the sign of eQVzz, for the ground level's tabulated quadrupole moment Q of +547 mb (Stone, IAEA, INDC(NDS)-0833, 2021).", "At Au the isomer shift comes out as +0.79 mm/s.", "By Löwdin's projections in the DFT code, Au's d orbitals hold 9.75 electrons, and dxy + dx²−y² − (dxz + dyz)/2 − dz² is −0.02, with z along the axis of Vzz. These counts move charge from anions to cations, so they compare only between sites with like neighbours, and to about 0.03 electron. A positive imbalance makes Vzz more positive, but uneven p orbitals, which aren't counted, often outweigh it.", "The isomer shift is against a source in Pt, from the density at the nucleus by a straight line that is fitted to the measured shifts of 12 sites. It misses those by nearly a fifth of their range, so the shift isn't given as a value."]}, "run_times": {"this_property": ["r²SCAN single point with electric field gradients (8 atoms, 3,087 k-points): 40 s on 4 vCPUs (Intel Xeon).", "r²SCAN single point with electric field gradients on a coarser k-mesh as a check (8 atoms, 1,600 k-points): 2.6 min on 4 vCPUs (Intel Xeon).", "r²SCAN single point (8 atoms, 800 k-points): 35 s on 4 vCPUs (Intel Xeon).", "Together these used 15 vCPU-minutes."]}}